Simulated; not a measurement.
{"formula": "Ni7ZnSb2As2", "space_group": "I4/mmm", "property": "electric field gradients and quadrupole couplings", "method": {"name": "r²SCAN", "program": "our DFT code", "known_error": "In our tests on 74 crystals, 83 quadrupole couplings of various elements lay typically 10% from the measured ones, and within 25% four times in five, though small ones can be far off."}, "notes": ["The gradients are for atoms at rest. Vzz is the tensor's principal value of largest size. A coupling is the size of eQVzz/h, for the isotope's tabulated quadrupole moment Q (Stone, IAEA, INDC(NDS)-0833, 2021). A site's number counts its element's sites in the structure's order.", "Spin–orbit coupling is left out, which can move the gradients at and beside Sb. In our tests it moved some heavy elements' by next to nothing, and Bi's in Bi₂Se₃ by over half."], "caution": "Some of these results are doubtful; see the notes after them.", "values": {"sites": {"Ni1": {"Vzz_1e21_V_per_m2": -2.44, "asymmetry": 0.0, "isotope": "61Ni", "quadrupole_coupling_size_MHz": 9.56, "highest_NQR_line_MHz": 4.78}, "Ni2": {"Vzz_1e21_V_per_m2": -4.87, "asymmetry": 0.0, "isotope": "61Ni", "quadrupole_coupling_size_MHz": 19.1, "highest_NQR_line_MHz": 9.54}, "Ni3": {"Vzz_1e21_V_per_m2": -1.73, "asymmetry": 0.03, "isotope": "61Ni", "quadrupole_coupling_size_MHz": 6.76, "highest_NQR_line_MHz": 3.38}, "Zn": {"Vzz_1e21_V_per_m2": -0.19, "asymmetry": 0.0, "isotope": "67Zn", "quadrupole_coupling_size_MHz": 0.562, "highest_NQR_line_MHz": 0.169}, "Sb": {"Vzz_1e21_V_per_m2": 3.99, "asymmetry": 0.0, "isotope": "121Sb", "quadrupole_coupling_size_MHz": 52.4, "highest_NQR_line_MHz": 15.7}, "As": {"Vzz_1e21_V_per_m2": -8.61, "asymmetry": 0.0, "Vzz_axis": "along c (towards a neighbouring Ni)", "isotope": "75As", "quadrupole_coupling_size_MHz": 64.7, "highest_NQR_line_MHz": 32.4}}}, "structure": {"cell": {"a": 3.591, "c": 28.158}, "sites": [["Ni", "2a", 0, 0, 0], ["Ni", "4e", 0, 0, 0.1955], ["Ni", "8g", 0, 0.5, 0.0621], ["Zn", "2b", 0, 0, 0.5], ["Sb", "4e", 0, 0, 0.2881], ["As", "4e", 0, 0, 0.113]], "relaxed_in": "r²SCAN", "starting_structure": "a calculated one from the Alexandria database"}, "ground_state": {"method": "r²SCAN", "program": "our DFT code", "energy_above_hull_meV_per_atom": 90, "magnetic_order": "none"}, "notes_on_the_results": {"notes": ["By Löwdin's projections, As's p orbital along the axis of Vzz holds 1.32 electrons, and the two across it 1.19 each on average. These counts move charge from anions to cations, so they compare only between sites with like neighbours, and to about 0.03 electron. In our tests an imbalance of under 0.2 electron followed the gradient poorly.", "The gradient at Ni1, Ni2 and Ni3 is less sure than the known error says. In our repeats of gradients over 0.3 × 10²¹ V/m² that passed our other checks, our DFT code's and VASP's sizes differed by over a quarter at 17 of 48 sites of Ni and 12 of 44 of Ir, against 4% of all others.", "At Ni1, Ni2, Ni3, Zn and Sb, a coarser mesh of k-points may change the gradient by up to a quarter, or by 0.04 × 10²¹ V/m² where it is small."]}, "run_times": {"this_property": ["Our DFT code, r²SCAN single point with electric field gradients (12 atoms, 1,323 k-points): 14 s on 16 vCPUs (AMD EPYC).", "Our DFT code, r²SCAN single point with electric field gradients (12 atoms, 484 k-points): 49 s on 4 vCPUs (Intel Xeon).", "Our DFT code, r²SCAN single point (12 atoms, 484 k-points): 68 s on 4 vCPUs (Intel Xeon).", "Together these used 12 vCPU-minutes."]}}